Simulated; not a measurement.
{"formula": "Sc2CrInC", "space_group": "P4/mmm", "property": "optical response and colour of a metal", "method": {"name": "r²SCAN", "program": "dft", "known_error": "In our tests on 21 metals, its reflectance near 633 nm missed the measured one by 4 percentage points in the median, but by 19 to 28 in copper, TiN and AuAl₂, and in an earlier test by 38 in VN."}, "notes": ["The spectrum is that of independent particles, without local fields or spin–orbit coupling. The free electrons' damping isn't calculated, but taken as 0.1 eV. The transitions between bands are smeared by 0.1 eV, and their lifetimes, which would smooth peaks and dips, are left out.", "A reflectance is a flat surface's at normal incidence, and the colour is that of its mirror reflection in daylight. They and ε are means over polarisations. The film is free-standing and has that mean ε, and the sunlight is AM1.5G. The sphere is far smaller than the wavelength, and a value for a range is a mean over photon energy.", "These are the figures of the magnetic order that is given, and can change much with that order. The plasma energy and colour can be far off if the moments are false.", "The lowest plasmon is taken as the first energy at which ε₁ rises through zero with an ε₂ under 2, or under 5 if that zero is sharp. The strongest peak of energy loss can lie far higher. Over 8 eV ε₁ often grazes zero, so the plasmon can be many eV wide, and another zero could have counted. Its energy hasn't been tested against measurement.", "The remaining notes are on the crystal's structure and ground state.", "r²SCAN puts the magnetic metals Cr, Fe and Co too low in energy beside many of their compounds, so one that has been made can seem unstable, most of all where that element is among its competing phases.", "r²SCAN can give a metal moments that are too large, or that the real one lacks, and can choose the wrong order."], "values": {"unscreened_plasma_energy_of_free_electrons_eV": 3.34, "least_unscreened_plasma_energy_over_polarisations_eV": 3.03, "polarisation_of_plasmon_and_onset": "across c", "lowest_plasmon_eV": 14.0, "interband_onset_eV": null, "reflectance_percent": {"450 nm": 45, "550 nm": 44, "633 nm": 43, "650 nm": 43}, "permittivity_at_633_nm": {"ε1": 8.4, "ε2": 14}, "interband_ε2": {"0.5 eV": 14, "0.75 eV": 17, "1 eV": 20, "1.25 eV": 14, "1.5 eV": 9.9, "2 eV": 14, "3 eV": 15, "5 eV": 7.4}, "colour_CIELAB": {"L*": 72, "a*": -1, "b*": -2, "C*": 3}, "sunlight_absorbed_by_an_opaque_piece_percent": 54, "daylight_through_a_10_nm_film_percent": 29, "width_of_hyperbolic_range_eV": 0.0, "absorption_of_a_small_sphere_in_water_um2_per_um3": {"400 to 700 nm": 13, "700 to 1350 nm": 7.3}, "mean_interband_ε2_from_800_to_2500_nm": 15}, "structure": {"cell": {"a": 4.531, "c": 4.129}, "sites": [["Sc", "2e", 0, 0.5, 0.5], ["Cr", "1a", 0, 0, 0], ["In", "1c", 0.5, 0.5, 0], ["C", "1b", 0, 0, 0.5]], "relaxed_in": "r²SCAN", "starting_structure": "a calculated one from the Alexandria database"}, "ground_state": {"method": "r²SCAN", "program": "dft", "energy_above_hull_meV_per_atom": 28, "magnetic_order": "antiferromagnetic"}, "notes_on_the_results": {"notes": ["The free electrons' plasma energy is 3.34 eV (3.5 across c and 3.0 along c). The plasmon is given for light polarised across c, where the crystal conducts best. That polarisation's ε₁ first rises through zero at 0.77 eV, but with an ε₂ of 17 that is too damped to count as a plasmon. The lowest zero that is sharp, or has little loss, is the plasmon at 14.00 eV.", "Up to 8 eV, the mean ε₂ of the transitions between bands has local peaks of 21 at 0.9 eV and 17 at 2.6 eV. For light polarised across c, the ε₂ of the transitions between bands is already over 1 at 0.3 eV, the lowest energy that is looked at, so no onset is given. A clear window, in which it stays under 1 just above the plasmon, is looked for only where the plasmon lies under 5 eV.", "At 633 nm, depending on the polarisation, it reflects 40% across c and 47% along c, a contrast of 7 points.", "Between 0.5 and 5 eV, a small sphere of it in water absorbs with its most prominent peak at 1.42 eV, where its cross-section for each volume is 9.7 μm² per μm³ and ε is 2.6 + 8.7i for the polarisation that absorbs most. By 5 eV that cross-section has risen further, to 65. The sphere's plasmon needs ε₁ near −3.5 and a small ε₂.", "From 4.76 eV to 5.65 eV, ε₁ is negative for one polarisation and positive for another, and that is the widest of several such stretches. But to count as hyperbolic it has to be larger in size than ε₂ in both, and no such range is 0.05 eV wide. Within that stretch it comes nearest at 5.25 eV, where ε is −1.1 + 6.4i across c and 1.3 + 7.5i along c."]}, "run_times": {"this_property": ["r²SCAN single point with independent-particle optics (10 atoms, 512 k-points, 136 bands, k·p interpolation between the k-points, spin-polarised): 7.1 min on 4 vCPUs (Intel Xeon)."]}}